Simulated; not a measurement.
{"material": "amorphous Ta₀.₆Ba₀.₄O₁.₉ on GaN", "family": "amorphous insulators on GaN and silicon carbide", "design": {"channel": "GaN", "host": "Ta", "guest": "Ba", "share": 0.4, "nitrogen": 0}, "what": "one cell of amorphous Ta₀.₆Ba₀.₄O₁.₉", "formula": "Ba13Ta20O63", "method": "Quenched from the melt with the learned potential PET-MAD, which also gave the vibrations, and relaxed with its cell in r²SCAN (our DFT code). The gap with vibrations is from one snapshot, so its difference from the gap at rest is noisy. A gap is at Γ. It passes over one filled level for every 20 anions, and up to as many empty ones that are spread over fewer than ten atoms. The optical permittivity is from r²SCAN in VASP.", "check_against_measurements": {"summary": "Barriers for holes were compared with 18 photoemission values from three groups, mostly of simple oxides on GaN. A change of insulator within one group's values was 0.63 eV off, against 1.03 eV for predicting no change, but among the metal oxides alone it was hardly better than predicting no change. Barriers for electrons failed the same check (1.6 eV off, no better than no change), and oxynitrides, the interface's own dipole and the other properties are unchecked.", "properties": {"barrier for holes": {"bar": "missed, with an error in a change of 0.63 eV, where 0.5 was allowed and predicting no change gives 1.03", "least_change_taken_as_resolved": "0.65 eV"}}, "failed": {"barrier for electrons": "an error in a change of 1.63 eV, against a bar of 0.50 and 1.60 for predicting no change"}}, "known_limit": "Against 12 measured cases on GaN and SiC, ten of this method's conduction edges were within about 0.8 eV, as often high as low. MgO's was about 3 eV too low, and that of an oxide of Al and Ti 1.5 eV too high. So a change in the barrier for electrons between insulators was no better than predicting none.", "caveats": ["By our own rule, a cell is partly crystallised if its cations' strongest Bragg peak is over half a perfect crystal's. Glassy ones have 0.15 to 0.4 of it, and some lie between.", "The hybrid's gaps of these glasses can miss those of real films by about 2 eV either way. Silica's is 9.9 eV against a measured 8.9 (Afanas'ev and Stesmans, 2000), and MgO's barriers on GaN are 2.3 eV for holes and 0.1 for electrons, against a measured 1.2 and 2.8 (Supardan and colleagues, 2019)."], "quench_ps": 13.8, "partly_crystallised": false, "density_g_cm3": 6.035, "optical_permittivity_zz": 3.241, "gap_ev": {"r2scan": 4.619, "hse06": 5.72, "dielectric_dependent_pbe0": 7.054, "dielectric_dependent_pbe0_with_vibrations": 6.609}, "cations": {"Ba": {"anions_around": 6.846, "median_bond_angstrom": 2.77}, "Ta": {"anions_around": 5.1, "median_bond_angstrom": 1.949}}, "largest_force_left_ev_angstrom": 0.05, "structure_from_learned_potential": {"lattice_angstrom": [[12.063, 0.0, 0.0], [0.0, 12.063, 0.0], [0.0, 0.0, 12.063]], "sites_fractional": [["O", 0.4984, 0.2385, 0.7138], ["Ba", 0.1408, 0.2133, 0.2419], ["O", 0.4642, 0.4168, 0.2889], ["O", 0.8869, 0.2207, 0.5764], ["Ta", 0.8828, 0.2334, 0.7249], ["O", 0.7303, 0.8056, 0.9396], ["O", 0.2229, 0.4311, 0.2136], ["Ta", 0.5409, 0.5643, 0.2936], ["O", 0.8995, 0.6482, 0.8096], ["O", 0.7553, 0.5773, 0.6005], ["O", 0.6307, 0.4853, 0.092], ["O", 0.8459, 0.785, 0.4123], ["O", 0.23, 0.8191, 0.5187], ["O", 0.8374, 0.4045, 0.1684], ["Ba", 0.5394, 0.7247, 0.0325], ["Ta", 0.857, 0.725, 0.9467], ["O", 0.4597, 0.8948, 0.5453], ["O", 0.7026, 0.2187, 0.0873], ["Ta", 0.133, 0.3987, 0.766], ["O", 0.3855, 0.0527, 0.6827], ["O", 0.6589, 0.0625, 0.5726], ["O", 0.5811, 0.0469, 0.8465], ["Ta", 0.959, 0.6914, 0.3768], ["Ta", 0.2679, 0.589, 0.9368], ["Ta", 0.3715, 0.9787, 0.2152], ["O", 0.6415, 0.6639, 0.2178], ["O", 0.41, 0.8397, 0.173], ["O", 0.4438, 0.2285, 0.9306], ["O", 0.2615, 0.3286, 0.7474], ["O", 0.654, 0.3313, 0.5353], ["O", 0.8323, 0.6143, 0.0542], ["O", 0.4588, 0.0753, 0.1221], ["Ta", 0.6209, 0.2128, 0.617], ["Ba", 0.1585, 0.9046, 0.943], ["O", 0.5045, 0.1738, 0.4929], ["Ta", 0.8022, 0.541, 0.7385], ["O", 0.8842, 0.6024, 0.2723], ["O", 0.9861, 0.6059, 0.5064], ["Ta", 0.7497, 0.5337, 0.1749], ["Ta", 0.5368, 0.0145, 0.4734], ["O", 0.2007, 0.2249, 0.0098], ["O", 0.0857, 0.3984, 0.9205], ["O", 0.8011, 0.8557, 0.6543], ["O", 0.3795, 0.2771, 0.1429], ["Ta", 0.9249, 0.9346, 0.6763], ["O", 0.6845, 0.5323, 0.8299], ["O", 0.8694, 0.4014, 0.7278], ["O", 0.2551, 0.8644, 0.7377], ["Ta", 0.1323, 0.9411, 0.4248], ["Ba", 0.3179, 0.2535, 0.5615], ["Ta", 0.3389, 0.1575, 0.0322], ["O", 0.1064, 0.5906, 0.3381], ["O", 0.0874, 0.4529, 0.6235], ["Ta", 0.3616, 0.4338, 0.1633], ["O", 0.4393, 0.0424, 0.3452], ["Ba", 0.5633, 0.2279, 0.2665], ["Ta", 0.3103, 0.925, 0.6125], ["O", 0.0523, 0.3606, 0.3908], ["Ba", 0.6662, 0.7508, 0.5151], ["O", 0.1969, 0.5519, 0.8001], ["Ta", 0.4535, 0.1126, 0.8155], ["Ba", 0.6367, 0.3411, 0.9225], ["O", 0.9921, 0.269, 0.1034], ["O", 0.3611, 0.7029, 0.9141], ["Ta", 0.8349, 0.2297, 0.1632], ["Ba", 0.2877, 0.7075, 0.3289], ["O", 0.6391, 0.952, 0.3838], ["Ba", 0.8469, 0.0208, 0.3772], ["Ba", 0.0357, 0.5016, 0.1328], ["Ba", 0.1109, 0.7022, 0.6693], ["O", 0.8789, 0.2404, 0.9105], ["O", 0.3394, 0.0475, 0.9123], ["O", 0.7891, 0.2274, 0.3102], ["O", 0.04, 0.0831, 0.9441], ["Ba", 0.8312, 0.4003, 0.4536], ["O", 0.0636, 0.8112, 0.3532], ["O", 0.6794, 0.4834, 0.3185], ["Ta", 0.1119, 0.4823, 0.4575], ["O", 0.4949, 0.6424, 0.4121], ["O", 0.8733, 0.0807, 0.1602], ["O", 0.4186, 0.591, 0.1865], ["O", 0.0093, 0.8576, 0.7748], ["Ba", 0.8027, 0.0244, 0.9573], ["O", 0.2594, 0.4614, 0.4701], ["O", 0.8878, 0.0701, 0.7482], ["O", 0.164, 0.646, 0.0288], ["O", 0.0073, 0.9326, 0.5425], ["O", 0.2526, 0.9298, 0.3198], ["O", 0.722, 0.2311, 0.7419], ["O", 0.3511, 0.4737, 0.0066], ["Ta", 0.0329, 0.2339, 0.9501], ["O", 0.2524, 0.0456, 0.1291], ["O", 0.0434, 0.2567, 0.7697], ["O", 0.9561, 0.822, 0.0002], ["O", 0.2213, 0.0329, 0.5353], ["O", 0.0625, 0.0579, 0.3596]]}, "structure_after_r2scan": {"lattice_angstrom": [[12.305, -0.508, -0.146], [-0.508, 11.555, 0.059], [-0.146, 0.059, 12.433]], "sites_fractional": [["O", 0.5114, 0.22, 0.7468], ["Ba", 0.1298, 0.203, 0.2214], ["O", 0.4626, 0.4144, 0.2861], ["O", 0.8851, 0.2009, 0.5711], ["Ta", 0.8799, 0.2294, 0.7149], ["O", 0.7152, 0.7827, 0.9335], ["O", 0.2179, 0.4383, 0.2274], ["Ta", 0.5494, 0.5637, 0.2842], ["O", 0.8877, 0.6477, 0.8026], ["O", 0.7482, 0.579, 0.594], ["O", 0.6531, 0.4269, 0.1047], ["O", 0.839, 0.7878, 0.4197], ["O", 0.218, 0.8177, 0.5266], ["O", 0.8578, 0.4126, 0.2009], ["Ba", 0.5179, 0.7628, 0.0376], ["Ta", 0.84, 0.7104, 0.938], ["O", 0.4445, 0.8817, 0.5295], ["O", 0.7464, 0.185, 0.0871], ["Ta", 0.1452, 0.3925, 0.7336], ["O", 0.43, 0.9945, 0.7198], ["O", 0.6516, 0.0633, 0.56], ["O", 0.584, 0.0402, 0.9019], ["Ta", 0.9536, 0.715, 0.3725], ["Ta", 0.248, 0.5728, 0.9205], ["Ta", 0.3601, 0.9834, 0.2217], ["O", 0.646, 0.6501, 0.1817], ["O", 0.3926, 0.8383, 0.1906], ["O", 0.4452, 0.2256, 0.9447], ["O", 0.2599, 0.3194, 0.6965], ["O", 0.6454, 0.335, 0.5576], ["O", 0.8313, 0.5912, 0.0428], ["O", 0.4481, 0.0754, 0.121], ["Ta", 0.6039, 0.2029, 0.6258], ["Ba", 0.1419, 0.9004, 0.9441], ["O", 0.4782, 0.1559, 0.5268], ["Ta", 0.7952, 0.5325, 0.7244], ["O", 0.8863, 0.6372, 0.254], ["O", 0.9768, 0.6084, 0.4903], ["Ta", 0.7544, 0.5281, 0.1733], ["Ta", 0.5275, 0.0087, 0.4638], ["O", 0.1983, 0.2187, 0.9931], ["O", 0.1204, 0.4045, 0.894], ["O", 0.8168, 0.8515, 0.652], ["O", 0.3555, 0.2721, 0.1506], ["Ta", 0.9383, 0.9431, 0.6789], ["O", 0.6847, 0.502, 0.8149], ["O", 0.8694, 0.401, 0.6979], ["O", 0.248, 0.8393, 0.7439], ["Ta", 0.1482, 0.9582, 0.4482], ["Ba", 0.2988, 0.261, 0.5082], ["Ta", 0.3284, 0.157, 0.0302], ["O", 0.1029, 0.6248, 0.3347], ["O", 0.0843, 0.4548, 0.6047], ["Ta", 0.3479, 0.4368, 0.167], ["O", 0.4532, 0.0625, 0.3348], ["Ba", 0.5701, 0.2352, 0.2263], ["Ta", 0.3172, 0.9104, 0.6318], ["O", 0.0374, 0.3755, 0.3739], ["Ba", 0.6624, 0.7589, 0.5294], ["O", 0.2162, 0.551, 0.7684], ["Ta", 0.463, 0.0914, 0.8425], ["Ba", 0.6613, 0.311, 0.9204], ["O", 0.9916, 0.2965, 0.0835], ["O", 0.3624, 0.6806, 0.9187], ["Ta", 0.851, 0.2396, 0.1856], ["Ba", 0.3133, 0.7093, 0.3651], ["O", 0.6299, 0.941, 0.3878], ["Ba", 0.8436, 0.0338, 0.4077], ["Ba", 0.0425, 0.5307, 0.1423], ["Ba", 0.0907, 0.6935, 0.673], ["O", 0.8831, 0.2591, 0.8896], ["O", 0.3318, 0.0337, 0.92], ["O", 0.7681, 0.226, 0.3109], ["O", 0.0185, 0.0923, 0.955], ["Ba", 0.8208, 0.3991, 0.4586], ["O", 0.0469, 0.8578, 0.3592], ["O", 0.6841, 0.491, 0.3167], ["Ta", 0.1006, 0.5015, 0.4436], ["O", 0.5175, 0.6491, 0.3976], ["O", 0.9313, 0.1175, 0.2262], ["O", 0.4269, 0.5937, 0.1825], ["O", 0.0182, 0.8637, 0.7732], ["Ba", 0.808, 0.0185, 0.953], ["O", 0.2481, 0.4967, 0.4576], ["O", 0.8906, 0.0659, 0.7592], ["O", 0.1428, 0.6521, 0.9809], ["O", 0.0191, 0.9561, 0.5502], ["O", 0.2605, 0.939, 0.341], ["O", 0.7248, 0.2057, 0.7346], ["O", 0.3124, 0.4679, 0.0208], ["Ta", 0.0304, 0.2508, 0.9415], ["O", 0.2427, 0.0363, 0.1305], ["O", 0.0406, 0.2564, 0.7591], ["O", 0.9349, 0.8241, 0.9894], ["O", 0.2448, 0.0337, 0.5763], ["O", 0.139, 0.11, 0.4073]]}, "run_times": ["r²SCAN and HSE06 on the channel's crystal in our DFT code (4 atoms): 11 s on 16 vCPUs (Intel Xeon).", "melt, quench and vibrations of the glass with PET-MAD, 6 runs (96 atoms): 1,093 to 2,024 s each on 4 vCPUs (AMD EPYC, Intel Xeon).", "r²SCAN relaxation of the glass in our DFT code, 6 runs (96 atoms): 195 to 939 s each on 16 vCPUs (AMD EPYC, Intel Xeon).", "levels of the glass in our DFT code, once with HSE06 and twice with dielectric-dependent PBE0, 6 runs (96 atoms): 274 to 909 s each on 16 vCPUs (AMD EPYC, Intel Xeon).", "melt and quench of the insulator on the channel with PET-MAD, 10 runs (273 atoms): 999 to 2,348 s each on 16 vCPUs (AMD EPYC, Intel Xeon).", "r²SCAN relaxation of the stack in our DFT code, 10 runs (363 atoms): 420 to 956 s each on 16 vCPUs (AMD EPYC, Intel Xeon)."]}